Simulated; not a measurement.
{"formula": "BaLa5S6", "space_group": "C2/m", "property": "relaxed structure and formation energy", "method": {"name": "r²SCAN+rVV10", "program": "dft"}, "notes": ["A learned potential took the relaxation's first steps, and DFT finished it. No distortion of lower symmetry was looked for, except any that an order of spins or orbitals brings, so the crystal may be unstable against one.", "The hull is built from a list of measured and predicted phases of these elements, in the same method. Most of those were relaxed by a learned potential and then loosely by DFT, which in a few left the potential's cell as it was.", "The states at the Fermi level are averaged over about 0.1 eV.", "A label such as La1 counts that element's sites, in the structure's order.", "The formation energy is relative to bcc Ba, double hcp La and orthorhombic S₈.", "Our list of phases has no other structure of this formula, so none was compared."], "structure": {"cell": {"a": 7.273, "b": 12.591, "c": 7.275, "beta": 109.49}, "sites": [["Ba", "2a", 0, 0, 0], ["La", "2d", 0, 0.5, 0.5], ["La", "4g", 0, 0.333, 0], ["La", "4h", 0, 0.1632, 0.5], ["S", "4i", 0.2592, 0, 0.7463], ["S", "8j", 0.242, 0.3281, 0.7418]], "relaxed_in": "r²SCAN+rVV10", "before_relaxation": {"source": "a calculated one from the Alexandria database", "space_group": "C2/m", "cell": {"a": 7.298, "b": 12.633, "c": 7.303, "beta": 109.49}, "sites": [["Ba", "2a", 0, 0, 0], ["La", "2d", 0, 0.5, 0.5], ["La", "4g", 0, 0.3332, 0], ["La", "4h", 0, 0.1631, 0.5], ["S", "4i", 0.2605, 0, 0.7455], ["S", "8j", 0.2409, 0.3274, 0.741]]}}, "values": {"formation_energy_eV_per_atom": -2.432, "energy_above_hull_meV_per_atom": 31, "cohesive_energy_eV_per_atom": 5.92, "band_gap_eV": 0.0, "states_at_fermi_level_per_eV_per_atom": 0.48, "unenhanced_sommerfeld_coefficient_mJ_per_K2_per_mol_of_atoms": 1.13, "density_g_per_cm3": 5.42, "volume_Å3_per_atom": 26.17, "magnetic_order": "none", "dimensions_of_bonding": 3, "is_polar": false, "nearest_neighbours_Å": {"La–S": 2.89, "Ba–S": 3.05}, "neighbours": {"Ba": "6 S (2 at 3.05 and 4 at 3.06 Å) [BaS₆ octahedron]", "La1": "6 S (2 at 2.89 and 4 at 2.97 Å) [LaS₆ octahedron, angles 86 to 94°]", "La2": "6 S (2 at 2.96 and 4 at 2.97 Å) [LaS₆ octahedron]", "La3": "6 S (2 at 2.90, 2 at 2.96 and 2 at 2.97 Å) [LaS₆ octahedron, angles 88 to 94°]", "S1": "5 La (1 at 2.89 and 4 at 2.96 Å) and 1 Ba at 3.05 Å", "S2": "5 La (1 at 2.90 and 4 at 2.97 Å) and 1 Ba at 3.06 Å"}, "lowest_mixture_of_other_formulas": [{"formula": "LaS", "space_group": "Fm-3m", "share_of_atoms": 0.833, "formation_energy_eV_per_atom": -2.466, "structure_is_from": "the Materials Project"}, {"formula": "BaS", "space_group": "Fm-3m", "share_of_atoms": 0.167, "formation_energy_eV_per_atom": -2.448, "structure_is_from": "the Materials Project"}], "energy_above_that_mixture_meV_per_atom": 31}, "notes_on_the_results": {"notes": ["Through its 6 S, Ba shares edges with 12 La, and corners with 6 La. Through their 6 S, La1 and La3 each share edges with 2 Ba and 10 La, and corners with 2 Ba and 4 La (La–S–La 176 to 177°). Through its 6 S, La2 shares edges with 3 Ba and 9 La, and corners with 6 La (La–S–La 176 to 177°).", "The relaxed crystal is itself among the listed phases, one from Alexandria.", "No lower state came from starting with parallel or opposed spins."], "on_the_method": {"known_error": "On compounds with a large volume per atom in our tests, it missed measured formation enthalpies by 0.06 eV per atom and volumes by 1.7% on average. Its competing phases and elements may have used any of our builds. Put on one zero, their energies agreed within 0.13 meV per atom in nine of ten, but about one magnetic run in fifty ended in another state."}}, "run_times": {"relaxation_and_ground_state": ["The learned potential PET-MAD, first guess at the structure, which DFT may not use (12 atoms): 14 s on 4 vCPUs (AMD EPYC).", "r²SCAN+rVV10 single point (12 atoms, 32 k-points, spin-polarised): 22 s on 4 vCPUs (AMD EPYC).", "r²SCAN+rVV10 single point, 10 runs (12 atoms): from 6 s (5×5×5 k-mesh, light settings) to 14 s (5×5×5 k-mesh, spin-polarised, light settings) on 16 vCPUs (AMD EPYC), summing to 1.8 min.", "r²SCAN+rVV10 relaxation, 2 runs (12 atoms, 4 steps): 14 s (5×5×5 k-mesh) and 22 s (288 k-points) on 16 vCPUs (AMD EPYC).", "r²SCAN+rVV10 single point with band energies (12 atoms, 160 k-points, bands at 241 k-points): 21 s on 16 vCPUs (AMD EPYC).", "Together these used 46 vCPU-minutes."]}}